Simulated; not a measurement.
{"material": "amorphous Si₅₉N₄₁ at 2.426 g/cm³", "family": "covalent amorphous films", "design": {"base": "Si", "second": "N", "second_percent": 41, "third": null, "third_percent": 0, "fourth": null, "fourth_percent": 0, "packing": 88}, "nominal_atomic_percent": {"N": 41.0, "Si": 59.0}, "method": "One cell of this glass, which learned potentials quenched from the melt and DFT then relaxed. One cell's values scatter about the glass's. Springs hindered gas molecules from forming while it was hot, and where there is Si they also hinder any O from bonding to C or H. The density is an input. So fast a quench leaves far more dangling bonds than a real film has, and the composition may really crystallise or unmix. VASP then calculated the cells in r²SCAN+rVV10 at one k-point, without spin. A cell counts as relaxed if no force is over 0.15 eV/Å. A learned potential proposes how the ions follow a strain or a field, and directions in which it slides are pinned. That can leave one cell's modulus a fifth too high. The moduli are Voigt's averages, an upper bound. Neighbours are counted within 0.4 Å of the sum of their covalent radii but not across four-membered rings, and their means are over the atoms other than hydrogen. The mean bond length averages each kind of bond's median, and leaves out bonds to hydrogen. The formation energy is from the elements' crystals and molecules, whose runs had their own cutoff and k-meshes, with no correction. The electrons' responses are plain r²SCAN's. The spectrum is of independent electrons on a finer mesh, with the empty bands raised by HSE06's shift. The index is at 633 nm, from ε∞ in a finite field, with that spectrum's dispersion. A defect's absorption can pull a cell's index below √ε∞.", "check_against_measurements": {"summary": "Against measurements on deposited films, at their measured densities, this method's mean error, and its root-mean-square error in a change, were: Young's modulus 15% high and 31% (9 cases, and 4 with no value); index 31% high and 76% (10 cases, and 7 with no value); dielectric constant κ 4% low and 23% (13 cases, and 1 with no value). Over amorphous materials of all sorts, they were 1% high and 2% for 50 bond lengths, and 1% high and 13% for 53 coordination numbers. The index did no better than predicting no change. No formation energy or thermal conductivity was compared.", "properties": {"Young's modulus": {"bar": "missed, with an error in a change of 31%, against a bar of 22% and 143% for predicting no change", "least_change_taken_as_resolved": "37%"}, "dielectric constant κ": {"bar": "missed, with an error in a change of 23%, against a bar of 15% and 40% for predicting no change", "least_change_taken_as_resolved": "27%"}, "mean bond length": {"bar": "missed, with an error in a change of 2.7% among films, against a bar of 2% and 22% for predicting no change", "least_change_taken_as_resolved": "4%"}, "mean coordination number": {"bar": "missed, with an error in a change of 13% (15% among films), against a bar of 10% and 69% for predicting no change", "least_change_taken_as_resolved": "17%"}}, "failed": {"refractive index": "an error in a change of 76%, against a bar of 3.5% and 18% for predicting no change"}}, "atoms_in_the_cell": {"N": 42, "Si": 60}, "density_g_per_cm3": 2.426, "youngs_modulus_gpa": 151.523, "mean_coordination": 3.471, "mean_bond_length_angstrom": 1.953, "formation_energy_ev_per_atom": -0.568, "pressure_gpa": -6.375, "bulk_modulus_gpa": 84.015, "shear_modulus_gpa": 63.166, "hse06_gap_between_levels_at_gamma_ev": 0.703, "failures": ["It gave no response to a field. Its ε∞ was very uneven or far too large, as a level in the gap can make it, and is left out."], "structure_from_the_learned_potential": {"cubic_cell_side_angstrom": 11.588, "positions_angstrom": {"N": [[8.341, 11.21, 5.622], [2.934, 9.807, 11.152], [0.011, 7.034, 7.89], [3.632, 1.45, 6.767], [0.3, 6.967, 4.839], [7.302, 8.186, 10.197], [9.212, 8.073, 0.601], [1.407, 11.431, 7.321], [8.051, 9.279, 2.853], [6.438, 0.647, 7.699], [1.019, 9.415, 9.08], [0.363, 9.985, 4.975], [10.58, 9.889, 7.212], [3.687, 6.12, 1.132], [9.777, 10.899, 1.269], [11.143, 6.238, 10.791], [1.476, 4.359, 0.061], [8.306, 5.584, 11.288], [3.671, 6.298, 8.031], [10.508, 4.098, 1.136], [3.839, 8.802, 4.198], [6.619, 8.099, 5.278], [10.803, 0.865, 5.968], [9.384, 8.517, 5.144], [0.479, 6.354, 1.923], [6.485, 7.055, 1.184], [7.914, 9.337, 7.603], [1.965, 7.197, 10.049], [2.829, 11.371, 4.745], [7.09, 11.322, 1.129], [1.136, 2.627, 7.136], [3.044, 9.179, 6.869], [5.484, 10.356, 6.025], [10.889, 8.718, 2.767], [10.007, 8.599, 9.597], [4.725, 7.452, 10.498], [1.172, 4.664, 8.989], [0.353, 8.656, 0.191], [5.358, 10.323, 9.761], [8.14, 10.859, 10.028], [5.498, 8.228, 7.955], [2.474, 2.709, 4.171]], "Si": [[8.408, 9.246, 9.38], [8.85, 4.229, 0.458], [6.316, 1.937, 10.564], [4.906, 7.577, 4.95], [3.644, 10.79, 9.874], [10.536, 4.086, 5.601], [6.667, 10.237, 2.424], [2.167, 1.355, 7.68], [1.0, 5.887, 3.548], [3.803, 10.044, 5.459], [11.009, 2.286, 7.035], [1.383, 10.792, 3.746], [4.04, 9.733, 1.006], [10.579, 2.207, 9.444], [5.556, 0.603, 0.849], [2.88, 1.664, 9.87], [0.055, 10.979, 6.371], [0.167, 6.061, 6.397], [5.622, 2.429, 2.501], [10.661, 0.334, 2.521], [5.234, 5.489, 4.104], [9.481, 0.733, 4.775], [1.649, 4.289, 7.337], [8.528, 11.537, 0.126], [4.865, 7.399, 0.656], [6.601, 11.563, 9.376], [0.65, 8.1, 1.816], [0.784, 3.523, 4.039], [3.561, 3.493, 3.043], [1.615, 8.828, 10.606], [6.99, 6.227, 2.7], [3.049, 5.084, 11.474], [8.698, 2.188, 10.871], [7.935, 8.072, 4.147], [10.511, 7.855, 11.092], [11.186, 8.739, 8.35], [0.072, 5.28, 0.612], [1.056, 3.334, 10.19], [5.685, 1.875, 4.76], [4.071, 7.737, 7.12], [3.264, 5.745, 2.817], [7.534, 3.899, 2.399], [4.669, 3.136, 9.367], [11.025, 8.54, 4.491], [5.726, 8.548, 9.627], [9.061, 9.746, 6.382], [3.996, 4.627, 7.513], [6.651, 0.081, 6.031], [10.766, 2.838, 2.409], [9.019, 3.032, 4.055], [3.5, 6.524, 9.728], [9.481, 9.254, 1.858], [5.182, 1.869, 7.496], [5.805, 4.051, 6.012], [2.26, 10.13, 8.095], [0.619, 6.242, 9.395], [7.801, 7.138, 11.573], [3.407, 1.397, 5.031], [6.417, 8.999, 6.764], [2.706, 9.114, 2.814]]}}, "structure_relaxed_by_dft": {"cubic_cell_side_angstrom": 11.588, "positions_angstrom": {"N": [[8.329, 11.2, 5.618], [2.947, 9.796, 11.145], [0.026, 7.026, 7.895], [3.573, 1.484, 6.687], [0.334, 6.985, 4.833], [7.29, 8.231, 10.232], [9.215, 8.097, 0.607], [1.381, 11.433, 7.344], [8.073, 9.276, 2.885], [6.427, 0.625, 7.682], [1.024, 9.376, 9.089], [0.338, 10.003, 4.978], [10.58, 9.88, 7.224], [3.717, 6.174, 1.23], [9.777, 10.91, 1.268], [11.132, 6.257, 10.781], [1.421, 4.366, 0.05], [8.296, 5.627, 11.281], [3.704, 6.278, 8.101], [10.468, 4.166, 1.131], [3.823, 8.784, 4.219], [6.634, 8.136, 5.303], [10.775, 0.86, 5.983], [9.4, 8.516, 5.161], [0.507, 6.371, 1.928], [6.504, 7.086, 1.237], [7.911, 9.352, 7.622], [2.008, 7.144, 10.077], [2.825, 11.369, 4.725], [7.078, 11.267, 1.108], [1.125, 2.634, 7.078], [3.035, 9.177, 6.892], [5.462, 10.36, 6.019], [10.905, 8.724, 2.772], [9.994, 8.6, 9.593], [4.739, 7.421, 10.553], [1.152, 4.636, 8.969], [0.365, 8.653, 0.186], [5.344, 10.351, 9.78], [8.137, 10.88, 10.024], [5.486, 8.261, 8.003], [2.463, 2.646, 3.933]], "Si": [[8.403, 9.261, 9.384], [8.819, 4.276, 0.463], [6.279, 1.946, 10.576], [4.923, 7.601, 4.983], [3.632, 10.816, 9.895], [10.535, 4.092, 5.53], [6.666, 10.151, 2.387], [2.153, 1.368, 7.646], [1.055, 5.902, 3.54], [3.783, 10.04, 5.471], [10.998, 2.316, 6.968], [1.386, 10.776, 3.758], [4.027, 9.761, 1.021], [10.537, 2.282, 9.432], [5.542, 0.569, 0.869], [2.866, 1.667, 9.845], [0.039, 10.98, 6.383], [0.17, 6.072, 6.389], [5.614, 2.4, 2.508], [10.662, 0.351, 2.5], [5.258, 5.535, 4.15], [9.48, 0.707, 4.764], [1.664, 4.291, 7.315], [8.519, 11.53, 0.129], [4.865, 7.427, 0.708], [6.592, 11.575, 9.366], [0.672, 8.112, 1.813], [0.814, 3.51, 3.965], [3.47, 3.416, 2.621], [1.646, 8.774, 10.606], [7.012, 6.243, 2.733], [3.174, 4.783, 0.196], [8.646, 2.203, 10.899], [7.962, 8.063, 4.187], [10.509, 7.866, 11.09], [11.186, 8.723, 8.354], [0.075, 5.314, 0.602], [1.073, 3.367, 10.218], [5.683, 1.921, 4.798], [4.065, 7.732, 7.184], [3.339, 5.721, 2.888], [7.506, 3.902, 2.431], [4.67, 3.083, 9.256], [11.04, 8.541, 4.498], [5.695, 8.556, 9.679], [9.061, 9.743, 6.394], [4.014, 4.644, 7.484], [6.637, 0.068, 6.015], [10.747, 2.892, 2.357], [9.012, 3.017, 4.028], [3.531, 6.375, 9.866], [9.501, 9.252, 1.873], [5.153, 1.822, 7.384], [5.918, 4.187, 6.026], [2.245, 10.131, 8.115], [0.656, 6.231, 9.415], [7.791, 7.175, 11.588], [3.395, 1.419, 4.93], [6.401, 9.011, 6.796], [2.715, 9.11, 2.826]]}}, "run_times": ["melt and quenches on learned NEPs in LAMMPS, and an anneal on PET-MAD-S 1.6, 6 runs (98 to 102 atoms): 4,215 to 4,515 s each on 4 vCPUs (AMD EPYC).", "r²SCAN+rVV10 relaxation in VASP, 6 runs (98 to 102 atoms): 617 to 1,578 s each on 16 vCPUs (AMD EPYC).", "r²SCAN response to a field in VASP, 4 runs (98 to 102 atoms): 1,292 to 3,558 s each on 16 vCPUs (AMD EPYC).", "r²SCAN response to a field in VASP (again, by damped steps, as the Born charges had missed their sum rule), 3 runs (98 to 102 atoms): 4,679 to 12,824 s each on 16 vCPUs (AMD EPYC, Intel Xeon).", "r²SCAN+rVV10 force constants in VASP, 4 runs (98 to 102 atoms): 575 to 1,578 s each on 16 vCPUs (AMD EPYC, Intel Xeon).", "r²SCAN+rVV10 elastic constants in VASP, 6 runs (98 to 102 atoms): 878 to 1,919 s each on 16 vCPUs (AMD EPYC, Intel Xeon).", "HSE06 levels in VASP, 4 runs (98 to 102 atoms): 87 to 194 s each on 16 vCPUs (AMD EPYC, Intel Xeon).", "r²SCAN optical spectrum in VASP, 4 runs (98 to 102 atoms): 444 to 1,291 s each on 16 vCPUs (AMD EPYC)."]}